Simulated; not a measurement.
{"formula": "Pd2Ag2AuIn2", "space_group": "C2/m", "property": "orbital make-up of the electronic states", "method": {"name": "r²SCAN, with Löwdin's projections of the states", "program": "our DFT code", "known_error": "In our tests on 61 crystals, our DFT code and VASP agreed within 0.05 eV on a centre and 1 point on a share nine times in ten, but another choice of orbitals often changes a share by 10 to 60% of itself, and typically moves a centre by 0.1 eV, or by 0.3 for an early metal's d and 0.7 for a metal's p."}, "notes": ["Our DFT code projects the states on free atoms' orbitals, made orthogonal by Löwdin's method, and our own script averages over energy, so counts and shares are approximate.", "A shell's centre is the mean energy of the middle 80% of its filled states, over all its element's atoms, and its marks are the means around their 10% and 90% points. Its count includes its share of the bonds, so a formally empty shell has one too.", "Energies are from the Fermi level, and states are counted down to −12 eV, or −17 for In 5s and In 5p. A shell may have gaps between its marks, so its centre is a mean and needn't be a level. Weight in a distant band can pull a mark far out, and the centre too.", "Densities of states are of both spins, and are converged to about 5%, except beside narrow peaks and in dips. Those at the Fermi level are averaged over about 0.1 eV, so beside a steep edge they take in its tail.", "The rest of the states lies in shells that aren't named, such as most elements' outer s, or in no orbital, as between the atoms. Most metals' empty p shells aren't projected on, so their neighbours' counts and shares take in part of that weight.", "These states are calculated without spin–orbit coupling, which would split Au 5d and In 5p."], "structure": {"cell": {"a": 9.284, "b": 4.164, "c": 6.475, "beta": 96.63}, "sites": [["Pd", "4i", 0.1382, 0, 0.423], ["Ag", "4i", 0.4264, 0, 0.2927], ["Au", "2a", 0, 0, 0], ["In", "4i", 0.2852, 0, 0.8165]], "relaxed_in": "r²SCAN", "starting_structure": "a calculated one from the Alexandria database"}, "values": {"filled_shells": {"Pd 4d": {"electrons_per_atom": 9.4, "centre_eV": -2.64, "lower_mark_eV": -4.7, "upper_mark_eV": -1.3}, "Ag 4d": {"electrons_per_atom": 9.8, "centre_eV": -4.91, "lower_mark_eV": -5.9, "upper_mark_eV": -3.2}, "Au 5d": {"electrons_per_atom": 9.7, "centre_eV": -4.71, "lower_mark_eV": -6.0, "upper_mark_eV": -3.0}, "In 5s": {"electrons_per_atom": 1.2, "centre_eV": -5.99, "lower_mark_eV": -8.6, "upper_mark_eV": -1.1}, "In 5p": {"electrons_per_atom": 2.2, "centre_eV": -3.64, "lower_mark_eV": -6.9, "upper_mark_eV": -0.5}}, "states_at_the_fermi_level_per_eV_per_atom": 0.3, "mean_states_per_eV_per_atom_in_ranges_from_the_fermi_level": {"−1.5 to 0 eV": 0.46, "−0.3 to 0 eV": 0.32, "0 to 0.3 eV": 0.29, "0 to 1.5 eV": 0.27}, "shares_at_the_fermi_level_percent": {"In 5p": 37, "Pd 4d": 21, "In 5s": 11, "Ag 4d": 5, "Au 5d": 3, "the rest": 23}, "states_at_the_fermi_level_per_eV_per_atom_of_its_element": {"Pd 4d": 0.22, "Ag 4d": 0.052, "Au 5d": 0.071, "In 5s": 0.12, "In 5p": 0.38}}, "ground_state": {"method": "r²SCAN", "program": "our DFT code", "energy_above_hull_meV_per_atom": 93, "magnetic_order": "none"}, "notes_on_the_results": {"notes": ["Within 1.5 eV of the Fermi level the density of states, per eV and atom and averaged over about 0.1 eV, is highest (0.79) at the lower end of that range. Within 1.5 eV of the Fermi level it is lowest (0.24) at the upper end of that range."]}, "run_times": {"this_property": ["Our DFT code, r²SCAN single point with density of states (7 atoms, 486 k-points, 2,890-point k-mesh for the density of states): 33 s on 16 vCPUs (AMD EPYC)."]}}